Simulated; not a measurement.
{"formula": "TaRh3", "space_group": "Pm-3m", "property": "phonon-limited electrical resistivity", "method": {"name": "Harmonic phonons and their coupling to the electrons by linear response in PBEsol, with spin–orbit coupling, and then the Boltzmann equation, whose result our own script scales to the converged plasma energy", "program": "dft", "known_error": "In our tests on 16 heavy metals it gave 0.6 to 1.3 times the measured resistivities, and typically 0.85 times."}, "notes": ["The mesh of phonons stands for a supercell 12 Å wide. The electrons' smearing of 0.4 eV, with which the phonons were calculated, can hide a weak charge-density wave. For the sums over the Fermi surface, the phonons and their coupling were interpolated onto a much denser mesh.", "The wire is a square one along an edge of the cubic cell, whose walls scatter every electron diffusely. Wires in other directions may differ: in our two tests on cubic metals, they gave up to 7% more in NiAl, and about twice as much in ReO₃.", "In our tests on 19 superconductors, which were without spin–orbit coupling, λ in PBEsol missed the value inferred from experiment by a factor of 1.4 on average.", "It's in PBEsol since the DFT code's linear response in r²SCAN doesn't take spin–orbit coupling."], "caution": "Some of these results are doubtful; see the notes after them.", "values": {"resistivity_300K_microohm_cm": 8.5, "resistivity_rise_300K_percent_per_K": 0.37, "resistivity_77K_microohm_cm": 1.0, "resistivity_of_8nm_wire_along_best_of_three_axes_300K_microohm_cm": 21, "current_weighted_mean_free_path_300K_nm": 13, "drude_lifetime_300K_fs": 19, "electronic_thermal_conductivity_by_wiedemann_franz_300K_W_per_m_K": 87, "plasma_energy_eV": 5.5, "root_mean_square_fermi_speed_1e6_m_per_s": 0.58, "states_of_both_spins_at_fermi_level_per_eV_per_atom": 0.49, "electron_phonon_coupling_lambda": 0.23, "transport_electron_phonon_coupling": 0.23, "phonon_energy_below_which_half_of_the_transport_coupling_lies_meV": 22, "phonon_energy_below_which_half_of_the_resistivity_at_77K_lies_meV": 20}, "structure": {"cell": {"a": 3.864}, "sites": [["Ta", "1a", 0, 0, 0], ["Rh", "3c", 0, 0.5, 0.5]], "relaxed_in": "r²SCAN", "starting_structure": "a measured one from the Crystallography Open Database"}, "ground_state": {"method": "r²SCAN", "program": "dft", "energy_above_hull_meV_per_atom": 0, "magnetic_order": "none"}, "notes_on_the_results": {"notes": ["The values aren't for the structure given, but for the one to which it relaxes again in PBEsol without spin–orbit coupling, where its volume is 1.4% smaller.", "In μΩ cm, the resistivity is 1207 times the transport coupling, λ_tr, over the square of the plasma energy in eV, times 0.94 for how fully 300 K excites the phonons, and times 0.98 for the rest: the current favours the states that scatter least, and the bands change within kT of the Fermi level. The rise with temperature and the value at 77 K are by Ziman's formula, which at 77 K lay 10 to 80% above the full Boltzmann equation in our tests.", "The mean free path isn't scaled to the converged plasma energy, and its convergence with the mesh for the Fermi surface wasn't checked. With an eighth of the points on the mesh for the Fermi surface, the resistivity comes out within 1%, and the wire's differs by under 1%. The full mesh's density of states is within 3% of the converged one. The phonons' own mesh wasn't refined. The phonons were calculated directly at none of the wavevectors that would double the primitive cell, so an instability there could be missed."]}, "run_times": {"this_property": ["PBEsol single point (4 atoms, 256 k-points): 5 s on 4 vCPUs (Intel Xeon Platinum 8488C).", "PBEsol relaxation, 2 runs (4 atoms): 3 s (686 k-points, 5 steps) and 6 s (3,456 k-points, 4 steps) on 4 vCPUs (AMD EPYC 9R45).", "PBEsol+SOC DFPT electron–phonon coupling with its ground state, Boltzmann resistivity and Eliashberg equations (4 atoms, 9×9×9 k-mesh, 3×3×3 q-mesh, 26×26×26 fine k- and q-mesh): 8.3 min on 60 vCPUs (AMD EPYC).", "Together these used 8.3 vCPU-hours."]}}